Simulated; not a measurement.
{"formula": "Rb4US5", "space_group": "I4", "property": "relaxed structure and formation energy", "method": {"name": "r²SCAN+rVV10", "program": "dft", "known_error": "On compounds of Pa to Cm in our tests, with or without rVV10, it missed over 50 measured formation enthalpies by 0.07 to 0.08 eV per atom and 147 volumes by 2.2% on average. Its competing phases and elements may have used any of our builds. Put on one zero, their energies agreed within 0.13 meV per atom in nine of ten, but about one magnetic run in fifty ended in another state."}, "notes": ["A learned potential took the relaxation's first steps, and DFT finished it. No distortion of lower symmetry was looked for, except any that an order of spins or orbitals brings, so the crystal may be unstable against one.", "The values with spin–orbit coupling rest on a further run, with no atom moved. All the others leave it out. With Pa to Cm we haven't tested the coupling's effect on the formation energy against measurement, and it can differ much between functionals and between programs.", "The hull is built from a list of measured and predicted phases of these elements, in the same method. Most of those were relaxed by a learned potential and then loosely by DFT, which in a few left the potential's cell as it was.", "In our tests the cohesive energies of Th to Cm missed by up to 1 eV per atom.", "A label such as S1 counts that element's sites, in the structure's order.", "The formation energy is relative to bcc Rb, α-U and orthorhombic S₈.", "Our list of phases has no other structure of this formula, so none was compared.", "Uranium has no stable isotope, so this crystal is radioactive.", "The gap in r²SCAN+rVV10 is typically 20 to 30% too narrow, by our tests.", "With spin–orbit coupling a gap in r²SCAN+rVV10 is usually too narrow, so it needn't be nearer the real one than the gap without."], "values": {"formation_energy_eV_per_atom": -1.442, "energy_above_hull_meV_per_atom": 61, "cohesive_energy_eV_per_atom": 3.91, "band_gap_eV": 1.15, "gap_is_direct": true, "least_direct_gap_eV": 1.15, "density_g_per_cm3": 3.86, "volume_Å3_per_atom": 31.88, "magnetic_order": "none", "formation_energy_with_spin_orbit_eV_per_atom": -1.457, "band_gap_with_spin_orbit_eV": 0.93, "least_direct_gap_with_spin_orbit_eV": 0.99, "dimensions_of_bonding": 3, "is_polar": true, "nearest_neighbours_Å": {"U–S": 2.51, "Rb–S": 3.21}, "neighbours": {"Rb": "6 S at 3.21 to 3.65 Å", "U": "5 S (4 at 2.51 and 1 at 2.52 Å) [US₅ square pyramid]", "S1": "1 U at 2.52 Å and 4 Rb at 3.21 Å", "S2": "1 U at 2.51 Å and 5 Rb at 3.27 to 3.65 Å"}, "lowest_mixture_of_other_formulas": [{"formula": "Rb3US4", "space_group": "P2/c", "share_of_atoms": 0.8, "formation_energy_eV_per_atom": -1.603, "structure_is_from": "Alexandria"}, {"formula": "Rb2S2", "space_group": "P-62m", "share_of_atoms": 0.2, "formation_energy_eV_per_atom": -1.103, "structure_is_from": "the Materials Project"}], "energy_above_that_mixture_meV_per_atom": 61}, "structure": {"cell": {"a": 9.97, "c": 6.416}, "sites": [["Rb", "8c", 0.0864, 0.3063, 0], ["U", "2a", 0, 0, 0.4707], ["S", "2a", 0, 0, 0.0785], ["S", "8c", 0.0838, 0.2371, 0.502]], "relaxed_in": "r²SCAN+rVV10", "before_relaxation": {"source": "a calculated one from the Open Quantum Materials Database", "space_group": "I4", "cell": {"a": 10.264, "c": 6.552}, "sites": [["Rb", "8c", 0.1014, 0.2978, 0], ["U", "2a", 0, 0, 0.4683], ["S", "2a", 0, 0, 0.0851], ["S", "8c", 0.0737, 0.2335, 0.5017]]}}, "notes_on_the_results": {"notes": ["The relaxed crystal is itself among the listed phases, one from OQMD.", "No moments survive from a start with parallel spins.", "The band gap is direct, at the zone-boundary point k = (1, 0, 0). Here k is in the reciprocal axes of the conventional cell."]}, "run_times": {"relaxation_and_ground_state": ["The learned potential PET-OMat, first guess at the structure, which DFT may not use (10 atoms): 12 s on 4 vCPUs (AMD EPYC).", "r²SCAN+rVV10 single point, 3 runs (10 atoms): from 9 s (3×3×3 k-mesh) to 43 s (160 k-points) on 4 vCPUs (Intel Xeon), summing to 91 s.", "r²SCAN+rVV10 relaxation (10 atoms, 32 k-points, 7 steps): 8.2 min on 4 vCPUs (Intel Xeon).", "r²SCAN+rVV10 single point with band energies (10 atoms, 32 k-points, bands at 45 k-points): 5 s on 16 vCPUs (AMD EPYC).", "r²SCAN+rVV10 single point with band energies (10 atoms, 32 k-points, bands at 11 k-points): 19 s on 4 vCPUs (Intel Xeon).", "r²SCAN+rVV10+SOC single point with band energies, 2 runs (10 atoms, 3×3×3 k-mesh): 9 s (bands at 7 k-points) and 10 s (with a search for the band edges over many further k-points) on 16 vCPUs (Intel Xeon).", "Together these used 47 vCPU-minutes."]}}